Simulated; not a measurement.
{"formula": "Rb4AuBrCl2", "space_group": "I4/mmm", "property": "refractive index and optical absorption", "method": {"name": "r²SCAN+rVV10 by independent particles, moved to HSE06's gap, without excitons, local fields, phonons or spin–orbit coupling", "program": "dft", "known_error": "In our tests on 54 crystals with direct gaps over 1.2 eV, it missed the refractive index measured below the gap by 3% on average, while Abbe numbers were about a quarter too high, and absorption near the edge was often only half the measured."}, "notes": ["If p, d or f levels of Au form a band edge, spin–orbit coupling mixes them, which can shrink the spread between polarisations.", "The onsets rest on HSE06's gap, which is too narrow in such halides, and leave out excitons, which lower a real edge and so take back part of that error. In our tests on five, that gap lay from 1.5 eV under the measured edge of absorption to 0.3 above it.", "Coordinates of k are in the reciprocal axes of the conventional cell.", "The remaining notes are on the crystal's structure and ground state.", "In our tests on compounds of Rh, Ir, Pd, Pt or Au with oxygen or a halogen, the gap in r²SCAN+rVV10 was typically 30 to 50% narrower than HSE06's, which may itself be too wide.", "With spin–orbit coupling a gap in r²SCAN+rVV10 is usually too narrow, so it needn't be nearer the real one than the gap without."], "caution": "Some of these results are doubtful; see the notes after them.", "structure": {"cell": {"a": 6.704, "c": 13.417}, "sites": [["Rb", "4c", 0, 0.5, 0], ["Rb", "4e", 0, 0, 0.2506], ["Au", "2a", 0, 0, 0], ["Br", "2b", 0, 0, 0.5], ["Cl", "4d", 0, 0.5, 0.25]], "relaxed_in": "r²SCAN+rVV10", "starting_structure": "a calculated one from the Alexandria database"}, "values": {"refractive_index_at_long_wavelengths": 1.72, "electronic_permittivity": 2.97, "refractive_index_at_589_nm": 1.78, "refractive_index_at_589_nm_by_polarisation": {"across c": 1.78, "along c": 1.77}, "birefringence_at_long_wavelengths": 0.01, "birefringence_at_589_nm": 0.016, "abbe_number": 18, "onset_of_direct_absorption_at_1_per_μm_eV": 4.37, "onset_above_band_gap_eV": 0.14, "onset_of_direct_absorption_at_10_per_μm_eV": 4.42, "direct_absorption_at_589_nm_per_μm": 0, "efficiency_of_an_ideal_solar_cell_0.5_μm_thick_by_direct_absorption_percent": 0.0}, "ground_state": {"method": "r²SCAN+rVV10", "program": "dft", "energy_above_hull_meV_per_atom": 45, "magnetic_order": "none"}, "notes_on_the_results": {"notes": ["Every transition is moved up by 0.29 eV, which makes the least direct gap 4.37 eV, as in HSE06. The band gap in HSE06 is 4.22 eV, and without phonons nothing is absorbed between the two.", "The transition across r²SCAN+rVV10's least direct gap, at the zone-boundary point k = (0.5, 0.5, 0), is allowed: its Kane energy 2|p|²/m is 2.64 eV, as a mean over polarisations (4.0 across c and 0.00 along c). Another strong transition lies only 0.15 eV higher, and isn't counted.", "Some polarisation reaches 1 per μm at 4.37 eV, and at 4.45 eV all of them do, a spread of 0.08 eV. By axis, it is first reached at 4.37 eV across c and 4.45 eV along c.", "Up to 11 eV, the mean ε₂, smoothed by 0.1 eV, has 5 peaks, of which the lowest in energy and the most prominent are 4.1 at 4.6 eV, 3.3 at 5.9 eV, 2.8 at 8.3 eV and 3.1 at 10.7 eV.", "Spin–orbit coupling, which is left out, narrows the least direct gap by 0.25 eV, and may move the onsets by as much."]}, "run_times": {"this_property": ["HSE06 single point with band energies (8 atoms, 16 k-points, bands at 3 k-points): 7 s on 16 vCPUs (Intel Xeon).", "r²SCAN+rVV10 single point with independent-particle optics (8 atoms, 75 k-points, 90 bands, k·p interpolation between the k-points): 19 s on 4 vCPUs (AMD EPYC).", "r²SCAN+rVV10 single point with independent-particle optics (8 atoms, 75 k-points, 1 k-point for the optics, 24 empty bands): 25 s on 4 vCPUs (Intel Xeon).", "Together these used 4.8 vCPU-minutes."]}}